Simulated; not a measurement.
{"formula": "Ba5Y8Zn4O21", "space_group": "I4/m", "property": "orbital make-up of the electronic states", "method": {"name": "r²SCAN, with Löwdin's projections of the states", "program": "our DFT code", "known_error": "In our tests on 61 crystals, our DFT code and VASP agreed within 0.05 eV on a centre and 1 point on a share nine times in ten, but another choice of orbitals often changes a share by 10 to 60% of itself, and typically moves a centre by 0.1 eV, or by 0.3 for an early metal's d and 0.7 for a metal's p."}, "notes": ["Our DFT code projects the states on free atoms' orbitals, made orthogonal by Löwdin's method, and our own script averages over energy, so counts and shares are approximate.", "A shell's centre is the mean energy of the middle 80% of its filled states, over all its element's atoms, and its marks are the means around their 10% and 90% points. Its count includes its share of the bonds, so a formally empty shell has one too.", "What a shell has below the lowest energy that is counted, as in the 2s bands of N, O and F, is left out, so its count can be short.", "In our tests against measurement (in arXiv:1505.05245 and arXiv:2007.11150), r²SCAN put the d states of Zn and Cd 1.6 to 3.2 eV too high.", "Energies are from the valence-band top, and states are counted down to −12 eV, or −17 for Ba 5p and Zn 3d. A shell may have gaps between its marks, so its centre is a mean and needn't be a level. Weight in a distant band can pull a mark far out, and the centre too.", "The shares of the highest filled and the lowest empty state are means over any states that are degenerate with them. Those within 0.3 eV can differ, since a flatter band nearby can outweigh that state.", "The rest of the states lies in shells that aren't named, such as most elements' outer s, or in no orbital, as between the atoms. Most metals' empty p shells aren't projected on, so their neighbours' counts and shares take in part of that weight.", "The empty d shell of Ba is projected on for the shares, and not for the counts.", "The d shells of Ba and Y are wide enough to take in part of the neighbours' states, so their weight in the filled states can be too high.", "These states are calculated without spin–orbit coupling, which would split Ba 5p.", "The remaining notes are on the crystal's structure and ground state.", "The gap in r²SCAN is typically 20 to 30% too narrow, by our tests."], "structure": {"cell": {"a": 13.761, "c": 5.707}, "sites": [["Ba", "2a", 0, 0, 0], ["Ba", "8h", 0.1391, 0.4652, 0], ["Y", "8h", 0.1674, 0.7523, 0], ["Y", "8h", 0.3573, 0.5883, 0], ["Zn", "8h", 0.0408, 0.2511, 0], ["O", "2b", 0, 0, 0.5], ["O", "8h", 0.0367, 0.6283, 0], ["O", "16i", 0.0475, 0.8219, 0.2489], ["O", "16i", 0.1474, 0.2584, 0.2468]], "relaxed_in": "r²SCAN", "starting_structure": "a calculated one from the Materials Project"}, "values": {"filled_shells": {"Ba 5p": {"electrons_per_atom": 5.9, "centre_eV": -11.1, "lower_mark_eV": -11.4, "upper_mark_eV": -10.3}, "Y 4d": {"electrons_per_atom": 1.3, "centre_eV": -2.63, "lower_mark_eV": -4.6, "upper_mark_eV": -1.2}, "Zn 3d": {"electrons_per_atom": 9.9, "centre_eV": -4.88, "lower_mark_eV": -5.2, "upper_mark_eV": -2.5}, "O 2p": {"electrons_per_atom": 5.1, "centre_eV": -1.86, "lower_mark_eV": -4.0, "upper_mark_eV": -0.6}}, "shares_within_0.3_eV_of_the_valence_band_top_percent": {"O 2p": 83, "Zn 3d": 12, "Y 4d": 3, "the rest": 3}, "shares_within_0.3_eV_of_the_conduction_band_bottom_percent": {"Y 4d": 43, "Ba 5d": 37, "O 2p": 12, "Zn 3d": 1, "the rest": 7}, "shares_of_the_highest_filled_state_percent": {"O 2p": 89, "Zn 3d": 8, "the rest": 2}, "shares_of_the_lowest_empty_state_percent": {"Y 4d": 45, "Ba 5d": 36, "O 2p": 10, "Zn 3d": 1, "the rest": 9}}, "ground_state": {"method": "r²SCAN", "program": "our DFT code", "energy_above_hull_meV_per_atom": 0, "magnetic_order": "none"}, "notes_on_the_results": {"notes": ["The highest energy at which Ba 5p holds most of the states is −10.80 eV, and the next band begins 5.50 eV above that."]}, "run_times": {"this_property": ["Our DFT code, r²SCAN single point with density of states, 2 runs (38 atoms, 5×5×5 k-mesh, 11×11×11 k-mesh for the density of states): 2.6 to 2.7 min each on 16 vCPUs (AMD EPYC).", "Of these, the runs added for the analysis of the shells (methods run: r²SCAN) used 41 vCPU-minutes.", "Of these, the runs added for the analysis of the band edges (methods run: r²SCAN) used 43 vCPU-minutes.", "A calculation may also rest on runs that weren't added for it."]}}